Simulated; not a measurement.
{"formula": "RaCu3O4", "space_group": "Cmmm", "property": "orbital make-up of the electronic states", "method": {"name": "r²SCAN+U (U = 3 eV on Cu), with Löwdin's projections of the states", "program": "our DFT code", "known_error": "In our tests on eleven compounds of Cr to Ni, VASP's U, which acts on other orbitals than our DFT code's, gave the d states 1 to 9 points more of the valence edge, in one made the lowest empty state another band's, and moved the d states' centre up by up to 0.4 eV and the anion's p down by up to 0.6 in the five where those were compared, while another choice of orbitals often changes a share by 10 to 60% of itself."}, "notes": ["Our DFT code projects the states on free atoms' orbitals, made orthogonal by Löwdin's method, and our own script averages over energy, so counts and shares are approximate.", "A shell's centre is the mean energy of the middle 80% of its filled states, over all its element's atoms, and its marks are the means around their 10% and 90% points. Its count includes its share of the bonds, so a formally empty shell has one too.", "What a shell has below the lowest energy that is counted, as in the 2s bands of N, O and F, is left out, so its count can be short.", "Energies are from the valence-band top, and states are counted down to −12 eV. A shell may have gaps between its marks, so its centre is a mean and needn't be a level. Weight in a distant band can pull a mark far out, and the centre too.", "The U lowers the filled states of the shell that it acts on and raises the empty ones, so these figures depend on its size.", "The shares of the highest filled and the lowest empty state are means over any states that are degenerate with them. Those within 0.3 eV can differ, since a flatter band nearby can outweigh that state.", "The rest of the states lies in shells that aren't named, such as most elements' outer s, or in no orbital, as between the atoms. Most metals' empty p shells aren't projected on, so their neighbours' counts and shares take in part of that weight.", "The empty d shell of Ra is projected on for the shares, and not for the counts.", "The d shell of Ra is wide enough to take in part of the neighbours' states, so its weight in the filled states can be too high.", "The values leave out spin–orbit coupling.", "The remaining notes are on the crystal's structure and ground state.", "Nearly all the compounds of Ra from which the hull is built are copies of like elements' compounds, so a missing competing phase is likelier than usual.", "In our tests on ten oxides and oxychlorides of divalent Cu, the gap in r²SCAN with a U missed measured ones by 0.4 eV on average, and was from 1.0 too narrow to 0.4 too wide.", "r²SCAN+U can choose the wrong magnetic order, or give one to a crystal that really has none."], "caution": "The crystal's structure or ground state is in some doubt; see the notes after the results.", "values": {"filled_shells": {"Cu 3d": {"electrons_per_atom": 9.2, "centre_eV": -3.99, "lower_mark_eV": -5.9, "upper_mark_eV": -2.0}, "O 2p": {"electrons_per_atom": 5.2, "centre_eV": -3.04, "lower_mark_eV": -6.1, "upper_mark_eV": -0.9}}, "shares_within_0.3_eV_of_the_valence_band_top_percent": {"O 2p": 72, "Cu 3d": 24, "Ra 6d": 1, "the rest": 4}, "shares_within_0.3_eV_of_the_conduction_band_bottom_percent": {"Cu 3d": 62, "O 2p": 25, "Ra 6d": 2, "the rest": 11}, "shares_of_the_highest_filled_state_percent": {"O 2p": 74, "Cu 3d": 23, "the rest": 3}, "shares_of_the_lowest_empty_state_percent": {"Cu 3d": 64, "O 2p": 23, "Ra 6d": 1, "the rest": 12}}, "structure": {"cell": {"a": 5.548, "b": 11.024, "c": 4.141}, "sites": [["Ra", "2a", 0, 0, 0], ["Cu", "2c", 0.5, 0, 0.5], ["Cu", "4j", 0, 0.2474, 0.5], ["O", "8q", 0.241, 0.3718, 0.5]], "relaxed_in": "r²SCAN+U (U = 3 eV on Cu)", "starting_structure": "a guess, made by putting other elements into another crystal's structure, with its cell estimated from like compounds, by learned potentials and a fit to DFT's volumes"}, "ground_state": {"method": "r²SCAN+U", "program": "our DFT code", "energy_above_hull_meV_per_atom": 0, "magnetic_order": "antiferromagnetic"}, "notes_on_the_results": {"notes": ["The remaining notes are on the crystal's structure and ground state.", "The electrons with a U may settle in several states, and this is the lowest that a search found in this cell."]}, "run_times": {"this_property": ["Our DFT code, r²SCAN+U single point with density of states, 2 runs (16 atoms, 6×6×6 k-mesh, 12×12×12 k-mesh for the density of states, spin-polarised): 42 s to 1.7 min each on 16 vCPUs.", "Of these, the runs added for the analysis of the shells (methods run: r²SCAN+U) used 27 vCPU-minutes.", "Of these, the runs added for the analysis of the band edges (methods run: r²SCAN+U) used 11 vCPU-minutes.", "A calculation may also rest on runs that weren't added for it."]}}